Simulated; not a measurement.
{"formula": "YbAs", "space_group": "Fm-3m", "property": "the elastic constants, and the bulk, shear and Young's moduli", "method": {"name": "small strains, starting from the crystal as relaxed in revPBE", "program": "our DFT code", "run_in": "revPBE", "as_run": ["Our DFT code strained the relaxed crystal, in revPBE."], "in_general": "The cell is strained slightly along each independent direction, its atoms are relaxed, and the elastic constants are read from the stresses, in the ground state's own method and magnetic order. The moduli are Hill's means for a dense polycrystal at 0 K. They say how a perfect crystal gives at first, and nothing of when it yields or breaks. Our DFT code, VASP or ABINIT gives the forces and stresses, and our own scripts fit the constants to them. Outside our DFT code they also relax the atoms, and they correct VASP's stress for its cutoff."}, "notes": ["Our DFT code strained the relaxed crystal, in revPBE."], "caution": "Some of these results are doubtful; see the notes after them.", "values": {"bulk_modulus_in_GPa": 54, "shear_modulus_in_GPa": 27, "Young's_modulus_in_GPa": 69}, "structure": {"cell": {"a": 5.863}, "sites": [["Yb", "4a", 0, 0, 0], ["As", "4b", 0.5, 0.5, 0.5]], "relaxed_in": "revPBE", "starting_structure": "a measured one from the Crystallography Open Database"}, "notes_on_the_results": {"notes": ["Elastic constants in GPa (atoms relaxed under strains of about 2%): C₁₁ = 130, C₁₂ = 15.7, C₄₄ = 15.3.", "A polycrystal, by Hill's mean: bulk modulus 53.6 GPa, shear modulus 26.8 GPa, Young's modulus 68.9 GPa, Poisson's ratio 0.29. The crystal is so anisotropic that the mean is only a rough guide, since Reuss's and Voigt's bounds put the shear modulus between 21.6 and 32.0 GPa."]}, "run_times": {"this_calculation": ["Our DFT code, revPBE relaxation in a fixed cell for the elastic constants, 2 runs (2 atoms, 20×20×20 k-mesh, 1 step): 7 to 10 s each on 16 vCPUs (AMD EPYC)."]}}